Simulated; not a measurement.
{"formula": "BaYCu2O5", "space_group": "P4/mmm", "property": "relaxed structure and formation energy", "method": {"name": "r²SCAN", "program": "dft", "known_error": "On oxides and halides in our tests, it missed measured formation enthalpies by 0.07 eV per atom and volumes by 1% on average. Its competing phases and elements may have used any of our builds. Put on one zero, their energies agreed within 0.13 meV per atom in nine of ten, but about one magnetic run in fifty ended in another state."}, "notes": ["A learned potential took the relaxation's first steps, and DFT finished it. No distortion of lower symmetry was looked for, except any that an order of spins or orbitals brings, so the crystal may be unstable against one.", "The hull is built from a list of measured and predicted phases of these elements, in the same method. Most of those were relaxed by a learned potential and then loosely by DFT, which in a few left the potential's cell as it was.", "In our tests the cohesive energies of 22 transition metals missed by 0.4 eV per atom on average, and a compound carries its elements' errors in proportion.", "A label such as O1 counts that element's sites, in the structure's order.", "The formation energy is relative to bcc Ba, hcp Y (ferromagnetic in r²SCAN, unlike the real metal; the moments lower that metal by about 40 meV per Y atom), fcc Cu and O₂ molecules.", "Our list of phases has no other structure of this formula, so none was compared.", "The relaxed crystal is itself among the listed phases, one from the Materials Project.", "Without a U, r²SCAN can turn an insulating oxide or halide with moments into a metal.", "r²SCAN can give a metal moments that are too large, or that the real one lacks, and can choose the wrong order."], "caution": "Some of these results are doubtful; see the notes after them.", "structure": {"cell": {"a": 3.86, "c": 7.473}, "sites": [["Ba", "1a", 0, 0, 0], ["Y", "1b", 0, 0, 0.5], ["Cu", "2h", 0.5, 0.5, 0.2682], ["O", "1c", 0.5, 0.5, 0], ["O", "4i", 0, 0.5, 0.3111]], "relaxed_in": "r²SCAN", "before_relaxation": {"source": "a calculated one from the Alexandria database", "space_group": "P4/mmm", "cell": {"a": 3.891, "c": 7.63}, "sites": [["Ba", "1a", 0, 0, 0], ["Y", "1b", 0, 0, 0.5], ["Cu", "2h", 0.5, 0.5, 0.2667], ["O", "1c", 0.5, 0.5, 0], ["O", "4i", 0, 0.5, 0.3139]]}}, "values": {"formation_energy_eV_per_atom": -2.125, "energy_above_hull_meV_per_atom": 23, "cohesive_energy_eV_per_atom": 5.25, "band_gap_eV": 0.0, "states_at_fermi_level_per_eV_per_atom": 0.04, "unenhanced_sommerfeld_coefficient_mJ_per_K2_per_mol_of_atoms": 0.1, "density_g_per_cm3": 6.46, "volume_Å3_per_atom": 12.37, "magnetic_order": "antiferromagnetic", "kind_of_order_is_decided_in_this_method": true, "net_moment_μB_per_formula_unit": 0.0, "dimensions_of_bonding": 3, "is_polar": false, "nearest_neighbours_Å": {"Cu–O": 1.96, "Y–O": 2.39, "Ba–O": 2.73}, "neighbours": {"Ba": "12 O (4 at 2.73 and 8 at 3.02 Å) [BaO₁₂ cuboctahedron]", "Y": "8 O at 2.39 Å [YO₈ cube]", "Cu": "5 O (4 at 1.96 and 1 at 2.00 Å) [CuO₅ square pyramid]", "O1": "2 Cu at 2.00 Å (180° apart) and 4 Ba at 2.73 Å", "O2": "2 Cu at 1.96 Å (161° apart), 2 Y at 2.39 Å and 2 Ba at 3.02 Å"}, "shortest_distances_of_other_pairs_Å": {"Y–Cu": 3.23, "Ba–Cu": 3.39, "Cu–Cu": 3.46, "Ba–Y": 3.74, "Ba–Ba": 3.86, "Y–Y": 3.86}, "lowest_mixture_of_other_formulas": [{"formula": "Ba2Cu3O6", "space_group": "P2/m", "share_of_atoms": 0.407, "formation_energy_eV_per_atom": -1.609, "structure_is_from": "Alexandria"}, {"formula": "Ba2YCu4O8", "space_group": "Cmmm", "share_of_atoms": 0.278, "formation_energy_eV_per_atom": -1.899, "structure_is_from": "the Materials Project"}, {"formula": "Y2O3", "space_group": "Ia-3", "share_of_atoms": 0.185, "formation_energy_eV_per_atom": -3.871, "structure_is_from": "the Materials Project"}, {"formula": "YCu2O4", "space_group": "C2/c", "share_of_atoms": 0.13, "formation_energy_eV_per_atom": -1.91, "structure_is_from": "the Materials Project"}], "energy_above_that_mixture_meV_per_atom": 23}, "notes_on_the_results": {"notes": ["The states at the Fermi level are averaged over about 0.1 eV. Its bands overlap so little that this average may be what gives it most of them, so they and the Sommerfeld coefficient are only rough.", "Through its 12 O, Ba shares faces with 4 Ba, 2 Y and 8 Cu, and corners with 4 Ba and 8 Y. Through its 8 O, Y shares faces with 2 Ba, edges with 4 Y and 8 Cu, and corners with 8 Ba. Through its 5 O, Cu shares faces with 4 Ba, edges with 4 Y, and corners with 5 Cu (Cu–O–Cu 161 to 180°).", "The Cu ions lie on a symmetry axis and, by a rough count from the net moment, may have their d level partly filled, and no run started from a Jahn–Teller distortion that alternates from ion to ion. So r²SCAN could have missed a gap that needs such a distortion, or an order of the orbitals or charges.", "Any gap is under 0.05 eV, as the valence and conduction bands touch or nearly do. They are at most 0.04 eV apart."]}, "run_times": {"relaxation_and_ground_state": ["The learned potential PET-MAD, first guess at the structure, which DFT may not use (9 atoms): 10 s on 4 vCPUs (AMD EPYC).", "r²SCAN single point, 13 runs: from 7 s (9 atoms, 216 k-points, light settings) to 54 s (9 atoms, 216 k-points, spin-polarised, light settings) on 4 vCPUs (AMD EPYC), summing to 4.7 min.", "r²SCAN single point, 4 runs (18 atoms, spin-polarised): from 14 s (144 k-points, light settings) to 19 s (400 k-points) on 16 vCPUs (AMD EPYC), summing to 67 s.", "r²SCAN relaxation, 6 runs (spin-polarised): from 10 s (9 atoms, 384 k-points, 4 steps) to 21 s (18 atoms, 245 k-points, 6 steps) on 16 vCPUs (AMD EPYC), summing to 88 s.", "r²SCAN single point (18 atoms, 144 k-points, spin-polarised, light settings): 28 s on 16 vCPUs (AMD EPYC).", "r²SCAN single point, 2 runs (18 atoms, spin-polarised, light settings): 32 s (108 k-points) and 49 s (144 k-points) on 4 vCPUs (AMD EPYC).", "r²SCAN single point with band energies, 4 runs (18 atoms, 400 k-points, spin-polarised): from 18 s (bands at 21 k-points) to 39 s (bands at 349 k-points) on 16 vCPUs (AMD EPYC), summing to 1.7 min.", "Together these used 1.7 vCPU-hours."]}}